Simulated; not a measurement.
{"defect": "interstitial O", "place": "0.9 Å into the amorphous Al₂O₃ from interface 2, amorphous Al₂O₃ over amorphous SiO₂", "stack": "amorphous Al₂O₃ on amorphous SiO₂", "series": ["interstitial O in a stack of amorphous Al₂O₃ on amorphous SiO₂, by its depth at interface 2, amorphous Al₂O₃ over amorphous SiO₂"], "model": "The clean cell has 235 atoms and is 11.0 × 11.0 Å in the plane. It repeats 11 Å of amorphous Al₂O₃ and 13 Å of amorphous SiO₂, with no vacuum. The periodic stack has 11 Å of amorphous Al₂O₃ and 13 Å of amorphous SiO₂, with two abrupt interfaces and no hydrogen. Both glasses were melted and quenched together, with walls to keep their cations from mixing, on the learned potential NEP89, and then annealed on the learned potential PET-MAD, while a restraint kept the layers from polarising along the normal. This one was chosen from 8 that r²SCAN relaxed, by their energies, gaps, built-in fields and odd coordinations. r²SCAN aged it by keeping whichever of 140 local disturbances lowered it, and relaxed its atoms and its period at a fixed area. It is one model of many possible local structures.", "method": "Plane-wave PAW DFT in our DFT code, with waves that fade out about a cutoff of 510 eV and end at 561, the one k-point (¼, ¼, ¼) and 0.01 eV of Gaussian smearing. The meta-GGA r²SCAN and the screened hybrid HSE06 each relaxed all the atoms, at a fixed lattice. The learned potential PET-MAD, which knows no charge, relaxed 168 starts near this site and proposed 32 forms. Rough neutral single points, and then the relaxed states' orbitals, suggested which charges could be stable with the Fermi level between about -0.2 and 5.7 eV on HSE06's scale below. No charge past ±4 was tried, nor past ±2 in a cell that differs from the clean one only by an O atom or an added H. r²SCAN relaxed the likeliest forms, and some that were built by rule, with the charge +1, 0, −1 or −2. In each charge that it held, it also relaxed any new form among the lowest two that another learned potential found from those forms and 32 or more distortions. That search had two rounds, whose starts and forms are counted together, repeats included. The second had more and other distortions, and handed up to twice as many forms to r²SCAN. HSE06 relaxed the lowest of them and further starts, with the charge +2, +1, 0, −1 or −2. Each charge's lowest state was then solved again, in every functional, with a free spin and a search for lower electronic states. A charge counts only if it stays at the defect. Its periodic images are removed by this study's own solution of Komsa and Pasquarello's model, with a Gaussian charge and a fitted dipole between layers of calculated permittivity, lined up at the far atoms. As a check, HSE06 relaxed each state again in a cell of twice the area, without that search. A layer's band edges are calculated apart, in the same functional on a k-mesh, and lined up by the potential at its inner atoms. They are the bulk material's, and lack a thin layer's confinement, though a monolayer's are those of the lone sheet. A crystal's have r²SCAN's shift from spin–orbit coupling, which nothing else has, and a glass's lie in the tails of its bands. No energy has vibrations or temperature.", "known_errors": "Against 10 measured levels of dangling bonds at Si and SiC under SiO₂, HSE06 was 0.58 eV off on average (28% of the gap). That failed our check, as it did no better between like cases than predicting no change. On Si its +1/0 levels were on average 0.31 eV too low (28%), and its 0/−1 levels 0.13 eV too high (12%). On SiC those of a C adatom over a second-layer C, which may not be the measured centre, were 2.01 eV too high (62%). Against 46 measured levels of main-group defects in bulk crystals, placed in the middle of such stacks' channels, HSE06 gave a value for 43, and was 0.13 eV off on average (7% of the gap). That missed our marks, but beat predicting no change between like cases. Against 24 measured levels of transition metals placed likewise, HSE06 was 0.18 eV off on average (13% of the gap). That passed our check. Against 9 measured levels in insulators, which are less surely assigned, HSE06 gave a value for 7, and was 0.54 eV off on average (8% of the insulator's calculated gap), mostly too low. That missed our marks, but beat predicting no change between like cases. Against 36 measured valence offsets at insulators, HSE06 was 0.73 eV off on average (36% of their size), mostly too low. That missed our marks, but beat predicting no change between like cases. HSE06's isotropic hyperfine couplings were a median of 22% from 9 measured ones. That missed our marks, but beat predicting no change between like cases. A 4×4 k-mesh moved r²SCAN's formation energies of seven defects by up to 0.03 eV (about 1%) in a stack on Si that is 12 Å wide, and a Si vacancy's by 0.18 eV (about 5%) in one of 11 Å. The search for forms had one round unless the method says two, and it can miss a lower one, above all in a glass. After one round, a harder search put some charge over 0.1 eV lower in r²SCAN in 18 of 70 random defects, by 0.55 eV on average (19% of those formation energies) and up to 1.3. After two, a third round did so in 8 of 50 others, by 0.47 eV on average (23% of those formation energies) and up to 1.0. A state with fewer than two unpaired electrons had our DFT code's light search for lower electronic states, and its standard one lowered none of 180 such states. In 139 defects, VASP's r²SCAN levels on the same structures differed by 0.02 eV on average (0.8% of the first layer's HSE06 gap).", "notes": ["In HSE06's charge +2 two separate pairs of anions have bonded to each other (O72–O172 and O227–O234). A neutral interstitial makes one such peroxide, and the second takes the two holes. A level that makes it may be the stack's own, and the search reaches it beside only some defects.", "In HSE06's charge +2, +1, 0, −1 and −2 the added atom has displaced one of the stack's own, which leaves O234 as the interstitial. ", "In a cell of twice the area, charge +1 relaxed to other bonds, which is part of its change there.", "In a cell of twice the area, charge −1 didn't stay at the defect or gave no result, so it may be bound only by the small cell.", "In HSE06 the far atoms' potential fits the model of charge +2 poorly, so its correction is less sure.", "A level within about 1 eV of an edge of amorphous Al₂O₃ may be that of a carrier which the glass traps by itself, beside the defect."], "conventions": "Edges, levels and orbitals count from each functional's own valence edge of amorphous Al₂O₃, where that layer comes nearest to the defect. A formation energy has the Fermi level there, and exchanges atoms with O₂ molecules. Atoms keep their numbers in the clean stack. The near atoms' places count from the defect's centre, with z across the layers. Each is at its periodic image nearest that, so a bond may cross the cell's edge. An IAO charge is an atom's charge in our DFT code's intrinsic atomic orbitals. A distortion includes any shift of whole layers against each other, which so small a cell can exaggerate.", "band_edges_eV": {"HSE06": {"amorphous Al₂O₃": {"valence": 0.0, "conduction": 5.44}, "amorphous SiO₂": {"valence": -0.49, "conduction": 6.99}}, "HISS": {"amorphous Al₂O₃": {"valence": 0.0, "conduction": 6.51}, "amorphous SiO₂": {"valence": -0.54, "conduction": 8.0}}, "TASK": {"amorphous Al₂O₃": {"valence": 0.0, "conduction": 6.12}, "amorphous SiO₂": {"valence": -0.61, "conduction": 7.88}}, "r²SCAN": {"amorphous Al₂O₃": {"valence": 0.0, "conduction": 4.37}, "amorphous SiO₂": {"valence": -0.47, "conduction": 5.89}}}, "lowest held charges as the Fermi level rises through the gap of amorphous Al₂O₃": {"HSE06": ["+2", "0", "−2"], "HISS": ["+2", "0", "−2"], "TASK": ["0", "−2"], "r²SCAN": ["0", "−2"]}, "charge_transition_levels": [{"charges": "+2/+1", "eV": {"HSE06": 0.52, "HISS": 1.22, "TASK": -0.95}, "against amorphous Al₂O₃": {"in the gap": ["HSE06", "HISS"], "under the valence edge": ["TASK"]}, "in_HSE06": {"both_charges_can_be_the_lowest": false, "mass_weighted_distortion_angstrom_root_u": 11.7, "note": "The two charges differ in their bonds, so the distortion and any relaxation energy include that rebonding, which may have a barrier.", "note_on_the_distortion": "Its largest move is O76's, about 7 Å from the defect, and may be a rearrangement of the stack's own. The atoms within 5 Å of the defect give 4.0 Å√u.", "from the edges of amorphous Al₂O₃, eV": {"over_valence": 0.52, "under_conduction": 4.92}, "from the edges of amorphous SiO₂, eV": {"over_valence": 1.01, "under_conduction": 6.47}, "at the fixed atoms of charge +2": {"vertical_level_eV": 5.28, "relaxation_energy_eV": 4.76}, "eV in a cell of twice the area": 0.5}}, {"charges": "+2/0", "eV": {"HSE06": 0.37, "HISS": 0.94, "TASK": -0.8}, "against amorphous Al₂O₃": {"in the gap": ["HSE06", "HISS"], "under the valence edge": ["TASK"]}, "in_HSE06": {"both_charges_can_be_the_lowest": true, "mass_weighted_distortion_angstrom_root_u": 14.1, "note": "The two charges differ in their bonds, so the distortion and any relaxation energy include that rebonding, which may have a barrier.", "from the edges of amorphous Al₂O₃, eV": {"over_valence": 0.37, "under_conduction": 5.07}, "from the edges of amorphous SiO₂, eV": {"over_valence": 0.86, "under_conduction": 6.62}, "eV in a cell of twice the area": 0.4}}, {"charges": "+1/0", "eV": {"HSE06": 0.22, "HISS": 0.66, "TASK": -0.65}, "against amorphous Al₂O₃": {"in the gap": ["HSE06", "HISS"], "under the valence edge": ["TASK"]}, "in_HSE06": {"both_charges_can_be_the_lowest": false, "mass_weighted_distortion_angstrom_root_u": 4.3, "note": "The two charges differ in their bonds, so the distortion and any relaxation energy include that rebonding, which may have a barrier.", "from the edges of amorphous Al₂O₃, eV": {"over_valence": 0.22, "under_conduction": 5.22}, "from the edges of amorphous SiO₂, eV": {"over_valence": 0.71, "under_conduction": 6.77}, "at the fixed atoms of charge +1": {"vertical_level_eV": 2.14, "relaxation_energy_eV": 1.92}, "eV in a cell of twice the area": 0.29}}, {"charges": "0/−1", "eV": {"HSE06": 1.7, "HISS": 2.42, "TASK": 0.54, "r²SCAN": 0.54}, "against amorphous Al₂O₃": {"in the gap": ["HSE06", "HISS", "TASK", "r²SCAN"]}, "in_HSE06": {"both_charges_can_be_the_lowest": false, "note": "The two charges differ in their bonds, so the distortion and any relaxation energy include that rebonding, which may have a barrier.", "from the edges of amorphous Al₂O₃, eV": {"over_valence": 1.7, "under_conduction": 3.74}, "from the edges of amorphous SiO₂, eV": {"over_valence": 2.19, "under_conduction": 5.28}}}, {"charges": "0/−2", "eV": {"HSE06": 1.42, "HISS": 2.03, "TASK": 0.47, "r²SCAN": 0.53}, "against amorphous Al₂O₃": {"in the gap": ["HSE06", "HISS", "TASK", "r²SCAN"]}, "in_HSE06": {"both_charges_can_be_the_lowest": true, "mass_weighted_distortion_angstrom_root_u": 9.5, "note": "The two charges differ in their bonds, so the distortion and any relaxation energy include that rebonding, which may have a barrier.", "from the edges of amorphous Al₂O₃, eV": {"over_valence": 1.42, "under_conduction": 4.01}, "from the edges of amorphous SiO₂, eV": {"over_valence": 1.91, "under_conduction": 5.56}, "eV in a cell of twice the area": 1.41}}, {"charges": "−1/−2", "eV": {"HSE06": 1.15, "HISS": 1.63, "TASK": 0.41, "r²SCAN": 0.52}, "against amorphous Al₂O₃": {"in the gap": ["HSE06", "HISS", "TASK", "r²SCAN"]}, "in_HSE06": {"both_charges_can_be_the_lowest": false, "from the edges of amorphous Al₂O₃, eV": {"over_valence": 1.15, "under_conduction": 4.29}, "from the edges of amorphous SiO₂, eV": {"over_valence": 1.63, "under_conduction": 5.84}, "at the fixed atoms of charge −1": {"vertical_level_eV": 3.09, "relaxation_energy_eV": 1.95}}}], "U = E(q+1) + E(q−1) − 2E(q), in eV, by q": {"+1": {"HSE06": -0.3, "HISS": -0.57, "TASK": 0.3}, "0": {"HSE06": 1.48, "HISS": 1.76, "TASK": 1.2}, "−1": {"HSE06": -0.56, "HISS": -0.78, "TASK": -0.14, "r²SCAN": -0.02}}, "charge_states": [{"charge": "+2", "formation_energy_eV": {"HSE06": 0.28, "HISS": -0.81}, "in_HSE06": {"net_spin_moment_mu_B": 0, "atoms": [{"atom": "O236", "bonds_angstrom": {"Al35": 1.797, "Al21": 1.926, "Al12": 1.963, "Al51": 2.081}, "bond_angles_degrees": [92.2, 94.1, 101.7, 109.3, 116.0, 130.9], "iao_charge": -0.87}, {"atom": "Al20", "bonds_angstrom": {"O188": 1.755, "O70": 1.762, "O81": 1.763, "O95": 1.826}, "bond_angles_degrees": [85.8, 93.5, 105.8, 106.2, 116.1, 134.4], "iao_charge": 1.37, "iao_charge_in_the_clean_stack": 1.32}, {"atom": "O175", "bonds_angstrom": {"Al36": 1.81, "Al30": 1.887, "Al25": 1.95}, "bond_angles_degrees": [93.1, 114.9, 135.0], "iao_charge": -0.88, "iao_charge_in_the_clean_stack": -0.85}, {"atom": "Al21", "bonds_angstrom": {"O217": 1.738, "O115": 1.803, "O120": 1.843, "O236": 1.926, "O172": 2.124}, "iao_charge": 1.35, "iao_charge_in_the_clean_stack": 1.35}, {"atom": "O234", "bonds_angstrom": {"O227": 1.448, "Al12": 1.926, "Al35": 1.946}, "bond_angles_degrees": [97.8, 119.0, 120.2], "iao_charge": -0.43, "iao_charge_in_the_clean_stack": -0.92}, {"atom": "Al35", "bonds_angstrom": {"O67": 1.757, "O183": 1.762, "O236": 1.797, "O234": 1.946, "O59": 1.962}, "iao_charge": 1.33, "iao_charge_in_the_clean_stack": 1.36}, {"atom": "O227", "bonds_angstrom": {"O234": 1.448, "Al24": 1.809, "Al48": 1.865}, "bond_angles_degrees": [87.5, 108.4, 152.8], "iao_charge": -0.43, "iao_charge_in_the_clean_stack": -0.91}, {"atom": "Al36", "bonds_angstrom": {"O191": 1.77, "O175": 1.81, "O81": 1.814, "O73": 1.89}, "bond_angles_degrees": [87.1, 95.1, 95.2, 112.9, 128.2, 129.6], "iao_charge": 1.36, "iao_charge_in_the_clean_stack": 1.32}], "new_bonds_angstrom": {"Al3–O74": 2.02, "Al11–O121": 2.07, "Al12–O236": 1.96, "Al18–O92": 2.02, "Al21–O236": 1.93, "Al32–O118": 1.95, "Al35–O59": 1.96, "Al35–O236": 1.8, "Al37–O190": 2.05, "Al51–O236": 2.08, "O72–O172": 1.48, "O227–O234": 1.45}, "broken_bonds_angstrom": {"Al20–O175": 2.72, "Al21–O234": 3.11, "Al35–O227": 2.93, "Al36–O72": 2.33, "Al37–O197": 3.35}, "largest_move_of_a_host_atom_angstrom": {"within 5 Å": 1.61, "beyond": 0.88}, "included_correction_for_periodic_images_eV": 0.21, "near_atoms_angstrom": {"O236": [0.11, 0.11, 0.15], "Al35": [-1.17, -1.15, 0.27], "Al12": [0.41, 0.18, -1.78], "Al21": [1.91, -0.49, 0.49], "O234": [-0.3, -1.57, -1.41], "Al51": [0.02, 2.17, 0.37], "O114": [0.65, 1.99, -1.31], "O172": [1.38, 1.16, 1.71], "O120": [2.14, -0.19, -1.31], "O82": [-1.73, 2.08, 0.78], "O59": [-2.33, -0.48, 1.71], "O115": [1.78, -2.29, 0.55], "O183": [-0.85, -2.51, 1.34], "O67": [-2.65, -1.23, -0.67], "O202": [-0.31, 0.39, -3.3], "O197": [-2.23, 1.49, -2.0], "O227": [-1.05, -2.28, -2.43], "Al16": [-2.38, 1.25, 2.27], "O217": [3.52, -0.26, 1.11], "Al48": [-2.82, -1.7, -2.38], "Al24": [0.22, -3.57, -2.35], "O73": [0.91, 3.12, 3.99], "O191": [3.06, 3.99, 1.65], "Al36": [2.51, 3.88, 3.33], "Al25": [4.79, 3.41, 1.91], "O175": [4.23, 3.53, 3.77], "O188": [4.09, -3.04, 4.33], "O81": [2.62, -5.34, 3.65], "Al30": [4.45, 2.45, 5.3], "Al20": [4.24, -4.76, 4.06], "O95": [-5.19, -4.6, 3.14], "O70": [4.69, -4.86, 5.76]}}, "change of HSE06's formation energy in a cell of twice the area, eV": -0.01}, {"charge": "+1", "formation_energy_eV": {"HSE06": 0.8, "HISS": 0.41}, "in_HSE06": {"net_spin_moment_mu_B": 1, "atoms": [{"atom": "O236", "bonds_angstrom": {"Al35": 1.759, "Al12": 1.873, "Al21": 1.905, "Al51": 2.286}, "bond_angles_degrees": [93.5, 94.5, 100.7, 107.0, 120.9, 130.9], "iao_charge": -0.86}, {"atom": "O172", "bonds_angstrom": {"Al45": 1.883, "Al51": 1.906, "Al21": 2.082}, "bond_angles_degrees": [108.3, 116.3, 130.3], "iao_charge": -0.59, "iao_charge_in_the_clean_stack": -0.89}, {"atom": "O72", "bonds_angstrom": {"Al18": 1.808, "Al45": 1.812, "Al36": 1.897}, "bond_angles_degrees": [101.1, 124.3, 133.9], "iao_charge": -0.75, "iao_charge_in_the_clean_stack": -0.89}, {"atom": "Al21", "bonds_angstrom": {"O217": 1.741, "O115": 1.82, "O120": 1.866, "O236": 1.905, "O172": 2.082}, "iao_charge": 1.36, "iao_charge_in_the_clean_stack": 1.35}, {"atom": "O234", "bonds_angstrom": {"O227": 1.46, "Al35": 1.983, "Al12": 1.988}, "bond_angles_degrees": [94.7, 118.4, 122.7], "iao_charge": -0.43, "iao_charge_in_the_clean_stack": -0.92}, {"atom": "Al35", "bonds_angstrom": {"O183": 1.75, "O67": 1.751, "O236": 1.759, "O59": 1.974, "O234": 1.983}, "iao_charge": 1.33, "iao_charge_in_the_clean_stack": 1.36}, {"atom": "O227", "bonds_angstrom": {"O234": 1.46, "Al24": 1.814, "Al48": 1.855}, "bond_angles_degrees": [80.1, 107.6, 158.2], "iao_charge": -0.44, "iao_charge_in_the_clean_stack": -0.91}, {"atom": "Al37", "bonds_angstrom": {"O101": 1.68, "O221": 1.798, "O99": 1.814, "O100": 1.848}, "bond_angles_degrees": [84.4, 93.5, 95.0, 119.2, 123.8, 129.9], "iao_charge": 1.39, "iao_charge_in_the_clean_stack": 1.35}], "new_bonds_angstrom": {"Al3–O74": 2.06, "Al12–O236": 1.87, "Al18–O92": 2.19, "Al21–O236": 1.9, "Al35–O59": 1.97, "Al35–O236": 1.76, "Al51–O236": 2.29, "O227–O234": 1.46}, "broken_bonds_angstrom": {"Al21–O234": 3.24, "Al35–O227": 2.97, "Al37–O197": 2.99}, "largest_move_of_a_host_atom_angstrom": {"within 5 Å": 1.73, "beyond": 0.66}, "hirshfeld_spins": {"O172": 0.55, "O72": 0.28, "O236": 0.09}, "hyperfine_couplings_MHz": [{"atom": "O172", "isotope": "O-17", "isotropic": -55.5, "principal_values": [-255.4, 44.1, 45.0]}, {"atom": "O72", "isotope": "O-17", "isotropic": -40.2, "principal_values": [-144.5, 11.8, 12.2]}, {"atom": "O236", "isotope": "O-17", "isotropic": -51.6, "principal_values": [-86.5, -34.3, -34.0]}, {"atom": "Al51", "isotope": "Al-27", "isotropic": -8.0, "principal_values": [-10.0, -9.7, -4.3]}], "localised_orbitals": [{"eV": 1.34, "spin": "down", "filling": 0.0, "share_on_the_near_atoms": 0.65, "largest_shares": {"O172": 0.52, "O72": 0.27, "O236": 0.09}}], "included_correction_for_periodic_images_eV": 0.05, "near_atoms_angstrom": {"O236": [0.05, 0.03, 0.07], "Al35": [-1.22, -1.17, 0.23], "Al12": [0.41, 0.2, -1.76], "Al21": [1.85, -0.39, 0.53], "O234": [-0.36, -1.61, -1.49], "O172": [1.13, 1.24, 1.6], "Al51": [0.04, 2.29, 0.43], "O114": [0.64, 2.03, -1.27], "O120": [2.14, -0.14, -1.29], "O82": [-1.71, 2.09, 0.79], "O115": [1.75, -2.21, 0.55], "O59": [-2.34, -0.46, 1.7], "O183": [-0.88, -2.5, 1.32], "O67": [-2.7, -1.18, -0.7], "O202": [-0.34, 0.44, -3.26], "O197": [-2.29, 1.59, -2.03], "Al16": [-2.33, 1.26, 2.29], "O227": [-1.15, -2.29, -2.51], "O217": [3.44, -0.13, 1.19], "Al45": [0.81, 1.45, 3.44], "Al48": [-2.88, -1.64, -2.41], "Al24": [0.22, -3.47, -2.34], "O72": [2.57, 1.85, 3.26], "Al18": [3.85, 0.64, 2.85], "O221": [-3.53, 3.64, -0.85], "O100": [-1.38, 4.45, -2.18], "Al36": [2.53, 3.75, 3.32], "Al37": [-3.21, 4.41, -2.45], "O99": [-3.17, -4.9, -1.8], "O101": [-3.82, 3.83, -3.9]}}, "change of HSE06's formation energy in a cell of twice the area, eV": -0.03}, {"charge": "0", "formation_energy_eV": {"HSE06": 1.02, "HISS": 1.07, "r²SCAN": 0.85}, "in_HSE06": {"net_spin_moment_mu_B": 0, "atoms": [{"atom": "O236", "bonds_angstrom": {"Al35": 1.725, "Al12": 1.802, "Al21": 1.923, "Al51": 2.286}, "bond_angles_degrees": [92.0, 95.5, 97.3, 110.6, 122.0, 132.1], "iao_charge": -0.91}, {"atom": "Al21", "bonds_angstrom": {"O217": 1.778, "O115": 1.88, "O120": 1.916, "O236": 1.923, "O172": 1.929}, "iao_charge": 1.34, "iao_charge_in_the_clean_stack": 1.35}, {"atom": "O234", "bonds_angstrom": {"O227": 1.469, "Al35": 2.008, "Al24": 2.018, "Al12": 2.056}, "bond_angles_degrees": [60.6, 91.1, 118.0, 125.0, 130.3, 132.9], "iao_charge": -0.43, "iao_charge_in_the_clean_stack": -0.92}, {"atom": "Al35", "bonds_angstrom": {"O236": 1.725, "O183": 1.748, "O67": 1.748, "O59": 2.004, "O234": 2.008}, "iao_charge": 1.33, "iao_charge_in_the_clean_stack": 1.36}, {"atom": "O227", "bonds_angstrom": {"O234": 1.469, "Al24": 1.821, "Al48": 1.842}, "bond_angles_degrees": [74.8, 106.8, 162.1], "iao_charge": -0.45, "iao_charge_in_the_clean_stack": -0.91}, {"atom": "Al37", "bonds_angstrom": {"O101": 1.683, "O221": 1.789, "O99": 1.819, "O100": 1.837}, "bond_angles_degrees": [84.5, 94.3, 95.2, 120.3, 125.6, 126.3], "iao_charge": 1.38, "iao_charge_in_the_clean_stack": 1.35}, {"atom": "O197", "bonds_angstrom": {"Si155": 1.632, "Al27": 1.714}, "bond_angles_degrees": [163.2], "iao_charge": -0.94, "iao_charge_in_the_clean_stack": -0.89}], "new_bonds_angstrom": {"Al3–O74": 2.08, "Al12–O236": 1.8, "Al21–O236": 1.92, "Al24–O234": 2.02, "Al35–O59": 2.0, "Al35–O236": 1.73, "Al51–O236": 2.29, "O227–O234": 1.47}, "broken_bonds_angstrom": {"Al21–O234": 3.39, "Al35–O227": 2.99, "Al37–O197": 2.87}, "largest_move_of_a_host_atom_angstrom": {"within 5 Å": 1.82, "beyond": 0.63}, "included_correction_for_periodic_images_eV": 0.0, "near_atoms_angstrom": {"O236": [0.0, 0.0, 0.0], "Al35": [-1.24, -1.18, 0.2], "Al12": [0.41, 0.2, -1.74], "Al21": [1.79, -0.29, 0.64], "Al51": [0.09, 2.23, 0.5], "O234": [-0.4, -1.68, -1.55], "O172": [1.17, 1.25, 1.62], "O114": [0.63, 2.03, -1.25], "O120": [2.14, -0.13, -1.24], "O82": [-1.7, 2.08, 0.8], "O115": [1.74, -2.17, 0.59], "O59": [-2.34, -0.44, 1.7], "O183": [-0.89, -2.49, 1.3], "O67": [-2.72, -1.12, -0.73], "O202": [-0.37, 0.44, -3.23], "Al16": [-2.28, 1.27, 2.3], "O197": [-2.36, 1.66, -2.06], "Al27": [-2.97, 2.01, -0.49], "O217": [3.44, -0.1, 1.27], "O227": [-1.23, -2.35, -2.56], "Si155": [-1.92, 0.89, -3.43], "Al48": [-2.92, -1.61, -2.42], "Al24": [0.2, -3.44, -2.33], "O221": [-3.54, 3.65, -0.83], "O100": [-1.38, 4.47, -2.18], "Al37": [-3.2, 4.38, -2.43], "O99": [-3.2, -4.92, -1.8], "O101": [-3.83, 3.86, -3.9]}}, "change of HSE06's formation energy in a cell of twice the area, eV": 0.04, "higher_forms_without_the_electronic_search": {"r²SCAN": [{"eV_higher": 0.36, "net_spin_moment_mu_B": 0, "new_bonds_angstrom": {"Al27–O236": 1.8, "Al51–O236": 1.81, "O82–O236": 1.5}, "broken_bonds_angstrom": {"Al27–O82": 2.6}}, {"eV_higher": 0.46, "net_spin_moment_mu_B": 0, "new_bonds_angstrom": {"Al3–O74": 1.97, "Al5–O227": 1.91, "Al12–O236": 1.75, "Al14–O99": 2.2, "Al21–O236": 1.97, "Al35–O59": 1.84, "Al35–O236": 1.69, "O202–O234": 1.55}, "broken_bonds_angstrom": {"Al21–O234": 4.15, "Al35–O227": 3.48, "Al35–O234": 3.89, "Al37–O197": 2.91}}, {"eV_higher": 0.8, "net_spin_moment_mu_B": 0, "new_bonds_angstrom": {"Al27–O236": 1.83, "Al35–O59": 1.88, "Al51–O236": 1.84, "O82–O236": 1.5}, "broken_bonds_angstrom": {"Al27–O82": 2.56, "Al35–O227": 3.45}}, {"eV_higher": 1.01, "net_spin_moment_mu_B": 0, "new_bonds_angstrom": {"Al27–O236": 1.91, "Al35–O236": 1.84, "Al41–O92": 2.08, "O67–O236": 1.49}}, {"eV_higher": 1.12, "net_spin_moment_mu_B": 0, "new_bonds_angstrom": {"Al12–O236": 1.8, "Al35–O79": 2.01, "Al35–O236": 1.77, "O234–O236": 1.51}, "broken_bonds_angstrom": {"Al35–O234": 2.58}}, {"eV_higher": 1.66, "net_spin_moment_mu_B": 2, "new_bonds_angstrom": {"Al27–O236": 1.73, "Al51–O236": 1.78}, "broken_bonds_angstrom": {"Al27–O82": 2.53}}]}}, {"charge": "−1", "formation_energy_eV": {"HSE06": 2.72, "HISS": 3.48, "r²SCAN": 1.4}, "in_HSE06": {"net_spin_moment_mu_B": 1, "atoms": [{"atom": "O236", "bonds_angstrom": {"Al35": 1.734, "Al12": 1.813, "Al21": 1.94, "Al51": 2.285}, "bond_angles_degrees": [90.4, 96.3, 97.3, 100.1, 119.1, 143.5], "iao_charge": -0.9}, {"atom": "O227", "bonds_angstrom": {"Al48": 1.803, "Al5": 1.96, "Al24": 2.054}, "bond_angles_degrees": [87.6, 129.4, 132.7], "iao_charge": -0.6, "iao_charge_in_the_clean_stack": -0.91}, {"atom": "O234", "bonds_angstrom": {"Al35": 1.814, "Al24": 1.825, "Al12": 2.007}, "bond_angles_degrees": [90.6, 126.9, 135.5], "iao_charge": -0.75, "iao_charge_in_the_clean_stack": -0.92}, {"atom": "Al21", "bonds_angstrom": {"O217": 1.791, "O115": 1.871, "O172": 1.903, "O120": 1.916, "O236": 1.94}, "iao_charge": 1.34, "iao_charge_in_the_clean_stack": 1.35}, {"atom": "Al35", "bonds_angstrom": {"O236": 1.734, "O67": 1.741, "O183": 1.742, "O234": 1.814}, "bond_angles_degrees": [85.9, 95.9, 113.1, 117.7, 118.2, 121.3], "iao_charge": 1.34, "iao_charge_in_the_clean_stack": 1.36}, {"atom": "Al37", "bonds_angstrom": {"O101": 1.692, "O221": 1.766, "O99": 1.793, "O100": 1.802}, "bond_angles_degrees": [86.3, 90.3, 100.9, 119.1, 120.4, 128.9], "iao_charge": 1.39, "iao_charge_in_the_clean_stack": 1.35}, {"atom": "O197", "bonds_angstrom": {"Si155": 1.633, "Al27": 1.727}, "bond_angles_degrees": [162.9], "iao_charge": -0.94, "iao_charge_in_the_clean_stack": -0.89}], "new_bonds_angstrom": {"Al3–O74": 1.97, "Al5–O227": 1.96, "Al12–O236": 1.81, "Al21–O236": 1.94, "Al24–O234": 1.83, "Al35–O236": 1.73, "Al51–O236": 2.29}, "broken_bonds_angstrom": {"Al21–O234": 3.47, "Al35–O227": 2.97, "Al37–O197": 2.85}, "largest_move_of_a_host_atom_angstrom": {"within 5 Å": 1.94, "beyond": 0.77}, "hirshfeld_spins": {"O227": 0.56, "O234": 0.3}, "hyperfine_couplings_MHz": [{"atom": "O227", "isotope": "O-17", "isotropic": -46.5, "principal_values": [-246.8, 53.1, 54.3]}, {"atom": "O234", "isotope": "O-17", "isotropic": -50.8, "principal_values": [-161.1, 4.2, 4.6]}, {"atom": "O99", "isotope": "O-17", "isotropic": -10.5, "principal_values": [-26.1, -2.7, -2.7]}, {"atom": "O236", "isotope": "O-17", "isotropic": -1.3, "principal_values": [-12.3, 4.2, 4.3]}], "localised_orbitals": [{"eV": 2.2, "spin": "down", "filling": 0.0, "share_on_the_near_atoms": 0.35, "largest_shares": {"O227": 0.54, "O234": 0.28}}], "included_correction_for_periodic_images_eV": 0.1, "near_atoms_angstrom": {"O236": [-0.02, -0.04, 0.01], "Al35": [-1.09, -1.4, -0.07], "Al12": [0.43, 0.12, -1.74], "Al21": [1.79, -0.3, 0.67], "Al51": [0.1, 2.18, 0.54], "O172": [1.16, 1.2, 1.67], "O114": [0.63, 2.0, -1.2], "O234": [-0.32, -1.74, -1.68], "O120": [2.16, -0.14, -1.21], "O82": [-1.69, 2.04, 0.82], "O115": [1.74, -2.17, 0.63], "O183": [-0.91, -2.49, 1.27], "O67": [-2.69, -1.14, -0.7], "O59": [-2.52, -0.4, 1.9], "O202": [-0.26, 0.5, -3.25], "Al16": [-2.28, 1.28, 2.34], "O197": [-2.34, 1.59, -2.07], "Al27": [-2.93, 1.94, -0.49], "O217": [3.46, -0.07, 1.28], "Si155": [-1.84, 0.8, -3.41], "Al24": [0.19, -3.37, -2.32], "Al48": [-2.92, -1.79, -2.35], "O227": [-1.86, -3.25, -2.26], "O221": [-3.48, 3.56, -0.8], "Al5": [-1.84, -4.81, -1.08], "O100": [-1.46, 4.74, -2.24], "Al37": [-3.2, 4.29, -2.38], "O99": [-3.55, -5.08, -1.7], "O101": [-3.86, 3.87, -3.88]}}, "higher_forms_without_the_electronic_search": {"HSE06": [{"eV_higher": 0.22, "net_spin_moment_mu_B": 1, "new_bonds_angstrom": {"Al3–O74": 1.96, "Al5–O227": 1.83, "Al12–O236": 1.82, "Al14–O99": 2.08, "Al21–O236": 1.98, "Al24–O234": 1.89, "Al30–O72": 2.17, "Al35–O236": 1.76, "Al51–O236": 2.13}, "broken_bonds_angstrom": {"Al21–O234": 3.44, "Al35–O227": 3.11, "Al37–O197": 2.95}}], "r²SCAN": [{"eV_higher": 0.87, "net_spin_moment_mu_B": 1, "new_bonds_angstrom": {"Al27–O236": 1.84, "Al35–O59": 1.94, "Al35–O236": 1.91, "Al51–O236": 1.87}, "broken_bonds_angstrom": {"Al35–O227": 3.67}}, {"eV_higher": 1.28, "net_spin_moment_mu_B": 1, "new_bonds_angstrom": {"Al27–O236": 1.73, "Al51–O236": 1.78}, "broken_bonds_angstrom": {"Al27–O82": 2.51}}, {"eV_higher": 1.48, "net_spin_moment_mu_B": 1, "new_bonds_angstrom": {"Al27–O236": 1.85, "Al35–O236": 1.94, "Al41–O92": 2.26, "Al48–O236": 1.89}}]}}, {"charge": "−2", "formation_energy_eV": {"HSE06": 3.87, "HISS": 5.12, "r²SCAN": 1.92}, "in_HSE06": {"net_spin_moment_mu_B": 0, "atoms": [{"atom": "O236", "bonds_angstrom": {"Al35": 1.759, "Al12": 1.868, "Al21": 1.947, "Al51": 2.099}, "bond_angles_degrees": [93.0, 93.1, 94.5, 101.0, 115.1, 147.5], "iao_charge": -0.9}, {"atom": "Al21", "bonds_angstrom": {"O217": 1.801, "O115": 1.862, "O120": 1.9, "O172": 1.906, "O236": 1.947}, "iao_charge": 1.34, "iao_charge_in_the_clean_stack": 1.35}, {"atom": "O234", "bonds_angstrom": {"Al35": 1.771, "Al12": 1.814, "Al24": 1.826}, "bond_angles_degrees": [94.4, 120.5, 143.3], "iao_charge": -0.91, "iao_charge_in_the_clean_stack": -0.92}, {"atom": "Al35", "bonds_angstrom": {"O67": 1.747, "O183": 1.756, "O236": 1.759, "O234": 1.771}, "bond_angles_degrees": [86.1, 99.5, 111.7, 114.0, 118.3, 124.8], "iao_charge": 1.33, "iao_charge_in_the_clean_stack": 1.36}, {"atom": "O227", "bonds_angstrom": {"Al48": 1.741, "Al5": 1.809, "Al24": 1.922}, "bond_angles_degrees": [92.1, 121.1, 131.4], "iao_charge": -0.92, "iao_charge_in_the_clean_stack": -0.91}, {"atom": "Al37", "bonds_angstrom": {"O101": 1.702, "O221": 1.761, "O100": 1.793, "O99": 1.796}, "bond_angles_degrees": [86.3, 88.2, 102.8, 117.4, 118.4, 131.6], "iao_charge": 1.39, "iao_charge_in_the_clean_stack": 1.35}, {"atom": "O197", "bonds_angstrom": {"Si155": 1.637, "Al27": 1.73}, "bond_angles_degrees": [160.7], "iao_charge": -0.94, "iao_charge_in_the_clean_stack": -0.89}], "new_bonds_angstrom": {"Al3–O74": 1.98, "Al5–O227": 1.81, "Al12–O236": 1.87, "Al14–O99": 2.04, "Al21–O236": 1.95, "Al24–O234": 1.83, "Al30–O72": 2.13, "Al35–O236": 1.76, "Al51–O236": 2.1}, "broken_bonds_angstrom": {"Al21–O234": 3.35, "Al35–O227": 3.09, "Al37–O197": 2.77}, "largest_move_of_a_host_atom_angstrom": {"within 5 Å": 1.81, "beyond": 0.86}, "included_correction_for_periodic_images_eV": 0.43, "near_atoms_angstrom": {"O236": [0.02, 0.05, 0.08], "Al35": [-1.0, -1.37, -0.1], "Al12": [0.48, 0.07, -1.73], "Al21": [1.83, -0.3, 0.69], "Al51": [0.13, 2.09, 0.54], "O234": [-0.17, -1.62, -1.65], "O114": [0.65, 1.99, -1.2], "O172": [1.25, 1.18, 1.73], "O120": [2.21, -0.12, -1.16], "O82": [-1.66, 2.02, 0.84], "O115": [1.76, -2.16, 0.66], "O183": [-0.87, -2.44, 1.29], "O67": [-2.63, -1.16, -0.68], "O59": [-2.54, -0.4, 1.95], "O202": [-0.21, 0.55, -3.24], "Al27": [-2.89, 1.9, -0.47], "Al16": [-2.27, 1.28, 2.34], "O197": [-2.35, 1.57, -2.08], "O217": [3.51, -0.08, 1.3], "Si155": [-1.8, 0.76, -3.4], "Al24": [0.03, -3.3, -2.33], "Al48": [-2.84, -1.91, -2.33], "O227": [-1.89, -3.37, -2.3], "O221": [-3.48, 3.49, -0.76], "Al5": [-1.89, -4.77, -1.15], "O100": [-1.49, 4.73, -2.25], "Al37": [-3.2, 4.2, -2.35], "O99": [-3.67, -5.23, -1.6], "O101": [-3.84, 3.84, -3.88]}}, "change of HSE06's formation energy in a cell of twice the area, eV": 0.02, "higher_forms_without_the_electronic_search": {"r²SCAN": [{"eV_higher": 0.66, "net_spin_moment_mu_B": 0, "new_bonds_angstrom": {"Al3–O74": 2.02, "Al5–O227": 1.84, "Al12–O102": 1.89, "Al14–O99": 2.04, "Al21–O236": 1.82, "Al24–O234": 1.82, "Al30–O72": 2.02, "Al35–O236": 1.71, "Al51–O236": 1.99}, "broken_bonds_angstrom": {"Al12–O114": 3.1, "Al21–O234": 3.29, "Al35–O227": 3.38, "Al37–O197": 2.98}}, {"eV_higher": 0.76, "net_spin_moment_mu_B": 0, "new_bonds_angstrom": {"Al3–O74": 1.96, "Al5–O227": 1.82, "Al12–O236": 2.0, "Al14–O99": 2.07, "Al16–O172": 1.89, "Al16–O236": 2.06, "Al18–O92": 2.26, "Al21–O236": 1.84, "Al24–O234": 1.86, "Al35–O59": 2.09, "Al35–O236": 1.81}, "broken_bonds_angstrom": {"Al16–O223": 3.86, "Al21–O172": 2.7, "Al21–O234": 3.21, "Al30–O194": 2.94, "Al35–O227": 3.12, "Al37–O197": 2.72}}, {"eV_higher": 1.25, "net_spin_moment_mu_B": 0, "new_bonds_angstrom": {"Al12–O102": 1.97, "Al27–O236": 1.81, "Al35–O59": 2.0, "Al35–O236": 1.84, "Al44–O82": 1.76, "Al51–O236": 1.77}, "broken_bonds_angstrom": {"Al12–O114": 2.4, "Al35–O227": 3.81, "Al44–O56": 2.85, "Al51–O82": 3.12}}, {"eV_higher": 1.4, "net_spin_moment_mu_B": 0, "new_bonds_angstrom": {"Al12–O236": 1.94, "Al27–O236": 1.88, "Al35–O59": 1.95, "Al35–O236": 1.9, "Al51–O236": 1.94}, "broken_bonds_angstrom": {"Al35–O227": 3.61}}, {"eV_higher": 1.75, "net_spin_moment_mu_B": 0, "new_bonds_angstrom": {"Al5–O89": 2.13, "Al12–O236": 1.72, "Al27–O236": 1.75, "Al51–O236": 1.77}, "broken_bonds_angstrom": {"Al12–O120": 2.96, "Al21–O172": 2.97, "Al51–O114": 2.7}}]}}], "to_add_to_HSE06's_formation_energies_eV": {"with O from amorphous Al₂O₃ that is in equilibrium with the element Al": 5.0}, "charges_tried_and_not_held": {"r²SCAN": {"+1": "a hole lay in the stack's own filled states, wholly or in part"}}, "agreement_of_the_functionals": {"formation_energies_of_one_sign": "4 of 5"}, "run_times": ["r²SCAN relaxation in our DFT code, 30 runs (235 to 236 atoms): 40 to 687 s each on 16 vCPUs (AMD EPYC, AMD EPYC 9755, Intel Xeon, Intel Xeon 6975P-C).", "search of the defect's forms with the learned potential PET-MAD, 2 runs (236 atoms): 845 to 1,318 s each on 16 vCPUs (AMD EPYC, Intel Xeon).", "r²SCAN single point with a search for lower states in our DFT code, 5 runs (235 to 236 atoms): 67 to 227 s each on 16 vCPUs (AMD EPYC, AMD EPYC 9755, Intel Xeon).", "r²SCAN rough single points on the proposed forms in our DFT code, 8 runs (236 atoms): 83 to 125 s each on 16 vCPUs (AMD EPYC, AMD EPYC 9755, Intel Xeon, Intel Xeon 6975P-C).", "relaxations with a learned potential, and not DFT, 6 runs (236 atoms): 10 to 22 s each on one shared H100.", "HSE06 relaxation in our DFT code, 2 runs (235 to 470 atoms): 16 to 18 s each on one H200.", "HSE06 single point with a search for lower states in our DFT code (235 atoms): 25 s on one H200.", "HSE06 relaxation in our DFT code, 8 runs (236 atoms): 238 to 2,265 s each on 16 vCPUs (AMD EPYC, Intel Xeon).", "HSE06 single point with a search for lower states in our DFT code, 5 runs (236 atoms): 1,087 to 1,893 s each on 16 vCPUs (AMD EPYC, Intel Xeon, Intel Xeon 6975P-C).", "HISS single point with a search for lower states in our DFT code, 5 runs (236 atoms): 37 to 46 s each on one H100.", "HISS single point with a search for lower states in our DFT code (235 atoms): 36 s on one H200.", "TASK single point with a search for lower states in our DFT code, 5 runs (236 atoms): 10 to 11 s each on one H100.", "TASK single point with a search for lower states in our DFT code (235 atoms): 71 s on 16 vCPUs (AMD EPYC).", "HSE06 single point with a search for lower states in our DFT code, 3 runs (236 atoms): 25 to 30 s each on one H100.", "r²SCAN relaxation in our DFT code (235 atoms): 17 s on one H100.", "HSE06 relaxation in our DFT code, 5 runs (471 atoms): 32 to 251 s each on one H100."]}